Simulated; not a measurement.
{"formula": "Cs3NaMo2O8", "space_group": "P-3m1", "property": "dielectric response", "method": {"name": "r²SCAN perturbation theory, at 0 K", "program": "dft", "known_error": "In our tests against measurements, in r²SCAN, electronic permittivities under 5, in transition metals' compounds, were typically 10% off (4 crystals), and static ones under 20 were 4% off (85, mostly measured at room temperature)."}, "notes": ["The indices and the reflectance, at normal incidence, hold well below the gap and above the vibrations, and the polarisability is by Clausius and Mossotti's relation. A single permittivity is a mean over directions, and the single index and the reflectance follow from the mean electronic permittivity. The principal indices are listed lowest first, and the birefringence is their spread.", "Tensors have x along a and y in the plane of a and b, and a Born tensor is that of the atom at its site's listed position, with a row for each direction of the field. An element's sites are numbered in the structure's order.", "The listed frequencies are harmonic, at Γ and transverse, with each degenerate set given once. Stability away from Γ wasn't calculated.", "The remaining notes are on the crystal's structure and ground state.", "In a wide-gap oxide of Ti, V, Nb, Ta, Mo or W, the gap in r²SCAN is typically 0 to 15% below the measured edge of absorption, by our tests."], "values": {"static_permittivity": 8.46, "electronic_permittivity": 2.75, "ionic_permittivity": 5.71, "refractive_index": 1.66, "principal_refractive_indices": [1.649, 1.649, 1.681], "birefringence": 0.032, "reflectance_below_the_gap": 0.061, "electronic_polarisability_Å3_per_formula_unit": 25.2, "static_permittivity_tensor": [[9.39, 0, 0], [0, 9.39, 0], [0, 0, 6.6]], "electronic_permittivity_tensor": [[2.72, 0, 0], [0, 2.72, 0], [0, 0, 2.82]], "born_charges_e": [{"site": "Cs1", "mean": 1.33, "tensor": [[1.38, 0, 0], [0, 1.38, 0], [0, 0, 1.23]]}, {"site": "Cs2", "mean": 1.34, "tensor": [[1.29, 0, 0], [0, 1.29, 0], [0, 0, 1.45]]}, {"site": "Na", "mean": 1.44, "tensor": [[1.47, 0, 0], [0, 1.47, 0], [0, 0, 1.38]]}, {"site": "Mo", "mean": 3.31, "tensor": [[3.17, 0, 0], [0, 3.17, 0], [0, 0, 3.59]]}, {"site": "O1", "mean": -1.43, "tensor": [[-0.7, 0, 0], [0, -0.7, 0], [0, 0, -2.91]]}, {"site": "O2", "mean": -1.54, "tensor": [[-2.07, 0.58, -0.43], [0.58, -1.4, 0.25], [-0.47, 0.27, -1.14]]}], "infrared_active_frequencies_cm-1": [35, 65, 68, 102, 102, 142, 144, 305, 322, 341, 822, 851, 910], "permittivity_that_each_adds": [2.27, 0.21, 0.22, 0.49, 0.71, 0.34, 0.85, 0.02, 0.16, 0.09, 0.23, 0.11, 0.02], "other_optical_frequencies_cm-1": [43, 56, 85, 103, 112, 131, 138, 312, 327, 345, 812, 875, 907], "highest_polar_longitudinal_frequency_cm-1": 930}, "structure": {"cell": {"a": 6.336, "c": 8.24}, "sites": [["Cs", "1a", 0, 0, 0], ["Cs", "2d", "1/3", "2/3", 0.3304], ["Na", "1b", 0, 0, 0.5], ["Mo", "2d", "1/3", "2/3", 0.7642], ["O", "2d", "1/3", "2/3", 0.977], ["O", "6i", 0.1815, 0.8185, 0.6889]], "relaxed_in": "r²SCAN", "starting_structure": "a calculated one from the Open Quantum Materials Database"}, "ground_state": {"method": "r²SCAN", "program": "dft", "energy_above_hull_meV_per_atom": 4, "magnetic_order": "none"}, "notes_on_the_results": {"notes": ["Of the 5.71 that the ions add to the mean permittivity, 2.27 comes from the vibration at 35 cm⁻¹ (kinetic energy 61% Cs and 32% O), 0.85 from that at 144 cm⁻¹ (87% Na) and 0.71 from that at 102 cm⁻¹ (40% Cs, 33% O and 20% Mo). The polar vibrations' mean frequency, weighted by what each adds and taken over inverse squares, is 52 cm⁻¹.", "The lowest optical vibration's kinetic energy is 61% Cs and 32% O, and the highest one's 98% O.", "The structure's symmetry forbids piezoelectricity."]}, "run_times": {"this_property": ["r²SCAN DFPT Γ-point phonons, permittivity and Born charges with their ground state (14 atoms, 36 k-points, further k-points of its own for the field's response): 23 s on 16 vCPUs (AMD EPYC)."]}}